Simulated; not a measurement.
{"formula": "RuPt4", "space_group": "I4/m", "property": "magnetic ground state among collinear orders", "method": {"name": "r²SCAN", "program": "dft", "known_error": "On metals with no moment on V to Ni or in an f shell in our tests, it told rightly whether a magnet has a net moment or is an antiferromagnet in 4 of 7, gave moments to 7 of 18 that have no magnetic order, and made weak magnets' moments several times too large. Its competing phases and elements may have used any of our builds. Put on one zero, their energies agreed within 0.13 meV per atom in nine of ten, but about one magnetic run in fifty ended in another state."}, "notes": ["The moments are spins alone, and a site's is that within a sphere whose radius is about 0.4 of its atom's shortest bond.", "The values with spin–orbit coupling rest on a further run, with no atom moved and the spins started along c. All the others leave it out.", "The polarisation is averaged over about 0.1 eV.", "The magnetic orders were compared without spin–orbit coupling, which is strong on Ru, and can change which is lowest."], "caution": "Some of these results are doubtful; see the notes after them.", "structure": {"cell": {"a": 6.185, "c": 3.9}, "sites": [["Ru", "2a", 0, 0, 0], ["Pt", "8h", 0.2029, 0.3979, 0]], "relaxed_in": "r²SCAN", "starting_structure": "a calculated one from the Alexandria database"}, "values": {"magnetic_order": "ferromagnetic", "kind_of_order_is_decided_in_this_method": false, "net_moment_μB_per_formula_unit": 0.71, "magnetisation_T": 0.11, "site_moments_μB": {"Ru": 0.49, "Pt": 0.06}, "spin_polarisation_at_fermi_level_percent": 23, "with_spin_orbit": {"sizes_of_spin_moments_μB": {"Ru": 0.53}, "net_spin_moment_μB_per_formula_unit": 0.77}, "without_it_on_the_same_k_points": {"sizes_of_spin_moments_μB": {"Ru": 0.46}, "net_spin_moment_μB_per_formula_unit": 0.67}, "list_of_orders": [{"order": "parallel spins", "energy_meV_per_magnetic_atom": 0}, {"order": "spins opposed in all of the Ru–Ru pairs at 3.90 Å, half at 4.79 Å and none at 6.18 Å (0.7 μB on Ru)", "energy_meV_per_magnetic_atom": 1.4}, {"order": "spins opposed in all of the Ru–Ru pairs at 3.90 Å, half at 4.79 Å and half at 6.18 Å", "energy_meV_per_magnetic_atom": 4.5}, {"order": "spins opposed in none of the Ru–Ru pairs at 3.90 Å, half at 4.79 Å and all at 6.18 Å (0.4 μB on Ru)", "energy_meV_per_magnetic_atom": 4.7}]}, "ground_state": {"method": "r²SCAN", "program": "dft", "energy_above_hull_meV_per_atom": 21}, "notes_on_the_results": {"notes": ["By their coarse meshes of k-points, the list's energies can be several meV off.", "The magnetic order is undecided, since the lowest states are too close to rank with confidence. One of them has opposed spins and no net moment, and the values are for another. DFT often gives a metal weak moments that the real one lacks, so this one's may not be real.", "This is the lowest state found from seven collinear starts. The list's distances and energies, per Ru, are from rougher runs with fewer k-points, on the structure relaxed from parallel spins. With the full k-points, and relaxed only where that promised a gain, the best other state of short period (spins opposed in all of the pairs at 3.90 Å, half at 4.79 Å and half at 6.18 Å) lies 4.2 meV per Ru higher. An order that turns over less often, as with two layers up and two down, or unevenly, as with one spin in four, lies closer to parallel spins, at +1.9 meV per Ru with the full k-points, but isn't counted as the best other state. The list leaves out further states, from +5.1 up."]}}